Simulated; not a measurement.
{"formula": "BaCuScTe2Se", "space_group": "Cmcm", "property": "large polarons", "method": {"name": "r²SCAN+rVV10, by Fröhlich's model and Feynman's solution of it, from the band masses, the Born charges and the vibrations at Γ, with the response to a field in r²SCAN", "program": "dft", "known_error": "In our tests on six simple semiconductors and halides, the electrons' coupling lay within 20% of the value that follows from measurements in five (listed by Devreese, arXiv:cond-mat/0004497) and was half of it in CuCl (whose measured phonon we took from memory), and holes, edges of d or f bands and compounds of Pb, Bi or Po weren't tested."}, "notes": ["Spin–orbit coupling is left out. Where an edge is made of the levels of Te or Se, other than s levels, it can change that carrier's mass severalfold, and the other values change with the mass.", "Masses are in electron masses, at the polar phonons' energy from each band edge, and α is the Fröhlich coupling. The model leaves out short-range forces, which can trap a carrier whatever its α.", "Here k is in the reciprocal vectors of the cell that is given.", "The remaining notes are on the crystal's structure and ground state.", "r²SCAN+rVV10 puts Cu's and Ag's filled d levels too high, so such a compound's gap is typically 0.6 to 1.1 eV too narrow, and can close.", "With spin–orbit coupling a gap in r²SCAN+rVV10 is usually too narrow, so it needn't be nearer the real one than the gap without."], "caution": "Some of these results are doubtful; see the notes after them.", "values": {"electron_frohlich_coupling": 1.03, "electron_polaron_binding_meV": 24, "electron_polaron_mass_m_e": 0.61, "hole_frohlich_coupling": 0.929, "hole_polaron_binding_meV": 22, "hole_polaron_mass_m_e": 0.44, "mean_longitudinal_polar_phonon_meV": 23}, "structure": {"cell": {"a": 4.225, "b": 14.522, "c": 10.556}, "sites": [["Ba", "4c", 0, 0.2656, 0.25], ["Cu", "4c", 0, 0.5277, 0.25], ["Sc", "4a", 0, 0, 0], ["Te", "8f", 0, 0.3652, 0.5535], ["Se", "4c", 0, 0.9393, 0.25]], "relaxed_in": "r²SCAN+rVV10", "starting_structure": "a calculated one from the Open Quantum Materials Database"}, "ground_state": {"method": "r²SCAN+rVV10", "program": "dft", "energy_above_hull_meV_per_atom": 4, "magnetic_order": "none"}, "notes_on_the_results": {"notes": ["ε∞ is 9.22 and ε₀ is 19.6, and 1/ε∞ − 1/ε₀, as a mean over directions, is 0.0568. The longitudinal polar modes that screen most lie between 14 and 30 meV.", "Electrons, at the zone-boundary point k = (0, 1, 0): the conductivity mass is 0.50, and α uses ⟨√m⟩² = 0.54. Summed over the polar modes, α is 1.03, and with a mean phonon of 23 meV the length √(ħ/2mω) is 17.5 Å. The polaron is bound by 24.2 meV, and its mass is 0.61.", "Holes, at Γ: the conductivity mass is 0.36, and α uses ⟨√m⟩² = 0.43. Summed over the polar modes, α is 0.93, and with a mean phonon of 23 meV the length √(ħ/2mω) is 19.5 Å. The polaron is bound by 21.7 meV, and its mass is 0.44. With the band's anisotropy, the coupling is taken to add to the polaron's mass as α = 1.10 would in a round band. By direction and band, the masses run from about 0.17 to 0.91 or more, so one mass stands for them only roughly.", "With so narrow a calculated gap, ε∞ and a light band's mass can be far off, and the polarons' values with them."]}, "run_times": {"this_property": ["r²SCAN+rVV10 finite-difference Γ-point phonons with their ground state (12 atoms, 96 k-points): 2.7 min on 16 vCPUs (Intel Xeon).", "r²SCAN DFPT permittivity and Born charges with their ground state (12 atoms, 96 k-points, 324-point k-mesh for the density and further k-points of its own for the field's response): 2.6 min on 16 vCPUs (AMD EPYC).", "r²SCAN+rVV10 single point with band energies, 2 runs (12 atoms, 96 k-points, bands at 56 k-points): 14 to 26 s each on 16 vCPUs (Intel Xeon).", "Together these used 95 vCPU-minutes."]}}